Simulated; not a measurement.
{"formula": "In2Se", "space_group": "Pnnm", "property": "surface energy and work function", "of": {"face": "(0 1 0)", "termination": "half a plane of In, with Se at 1.08 Å, In at 1.87 Å, In at 2.10 Å, Se at 2.57 Å, In at 3.51 Å, In at 4.14 Å, Se at 5.08 Å, In at 5.55 Å, In at 5.79 Å, Se at 6.57 Å and 2 In at 7.62 Å beneath it as cut"}, "method": {"name": "r²SCAN+rVV10 on a slab", "program": "dft", "known_error": "In our r²SCAN tests, work functions were 0.2 eV too low on average and up to 0.7 (37 faces of 16 crystals), and five elements' mean surface energies within 21% of measurement; compounds' are untested."}, "notes": ["The surface stress is rough: in our test on one face of a metal, it went from 0.8 to 1.9 N/m with the mesh and the thickness.", "The cut leaves half of one plane on each side, and a face that ends in a whole plane can have very different values.", "The cut breaks 18.2 In–In (3.16 to 3.31 Å) and 4.6 In–Se (3.13 Å) bonds per nm², for the two new faces together.", "The slab is bare and stoichiometric. A learned potential (PET-OMat) chose its cut and starting positions, from which r²SCAN+rVV10 relaxed it. A reconstruction may have been missed, and no other thickness was tried."], "caution": "Some of these results are doubtful; see the notes after them.", "structure": {"cell": {"a": 11.355, "b": 15.185, "c": 3.867}, "sites": [["In", "4g", 0.0886, 0.1136, 0], ["In", "4g", 0.1845, 0.4791, 0], ["In", "4g", 0.2573, 0.7481, 0], ["In", "4g", 0.3943, 0.1291, 0], ["Se", "4g", 0.0687, 0.3192, 0], ["Se", "4g", 0.1576, 0.9176, 0]], "relaxed_in": "r²SCAN+rVV10", "starting_structure": "a calculated one from the Materials Project", "slab": {"atoms": 24, "thickness_A": 15.2, "surface_cell": {"a": 3.87, "b": 11.36, "gamma": 90.0}}}, "values": {"surface_energy_J_per_m2": 0.33, "work_function_eV": 4.09, "tensile_surface_stress_averaged_over_directions_N_per_m": 0.7, "outer_atoms_move_out_from_slab_middle_A": {"In": -0.03}}, "ground_state": {"method": "r²SCAN+rVV10", "program": "dft", "energy_above_hull_meV_per_atom": 124, "magnetic_order": "none"}, "notes_on_the_results": {"notes": ["Relaxing forms new In–Se bonds of 2.96 Å in place of severed ones.", "It moves In atoms by up to 1.8 Å, so the values are of a face that has rearranged, and may no longer end as it was cut.", "The atoms of so soft a crystal can stay where the learned potential left them, with forces under the limit, so the outer atoms' moves are unsure.", "Another cut of this face gives 0.39 J/m².", "The remaining notes are on the crystal's structure and ground state.", "Another structure of this formula, one from Alexandria in space group P-3m1, lies 75 meV per atom below the crystal."]}, "run_times": {"this_property": ["The learned potential PET-OMat, first guess at the structure, which DFT may not use (24 atoms): 17 s on 4 vCPUs (AMD EPYC).", "The learned potential PET-OMat, screening and relaxations of candidate slabs, 4 runs: from 99 s (at most 112 atoms, 1 face) to 9.3 min (at most 112 atoms, 12 faces) on 16 vCPUs (AMD EPYC), summing to 19 min.", "r²SCAN+rVV10 relaxation in a fixed cell, 6 runs (cell with vacuum): from 42 s (24 atoms, 30 k-points, 5 steps) to 4.0 min (48 atoms, 20 k-points, 11 steps) on 16 vCPUs (AMD EPYC), summing to 13 min.", "r²SCAN+rVV10 single point, 9 runs: from 38 s (24 atoms, 70 k-points, cell with vacuum) to 88 s (48 atoms, 42 k-points, cell with vacuum) on 16 vCPUs (AMD EPYC), summing to 9.1 min.", "Together these used 11 vCPU-hours.", "These runs were for 6 cuts of its faces together."]}}